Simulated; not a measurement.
{"formula": "CaCo3(P2O7)2", "space_group": "P2_1/c", "property": "Bader charges", "method": {"name": "r²SCAN+U (U = 2.3 eV on Co), with Bader's analysis of the density", "program": "our DFT code", "known_error": "In our tests on over 100 crystals, our DFT code's and VASP's mean charges of an element differed by 0.01 e in the median, and by about 0.3 e at most, in perchlorates, where our DFT code's match a calculation with all the electrons."}, "notes": ["Sites are numbered by element in the order of the structure's list, and are given only where an element's atoms differ by 0.05 e or more.", "A Bader charge is not an oxidation state: in a salt it's usually smaller, and in an alloy it also counts how the atoms share the space.", "Our own script averages the atoms' charges, and gives any maximum of the density on a bond between two like atoms of a non-metal or metalloid to those atoms.", "The remaining notes are on the crystal's structure and ground state.", "In our tests on oxides, the gap in r²SCAN with a U missed measured ones by 0.5 eV on average, and was about as often too wide as too narrow.", "r²SCAN+U can choose the wrong magnetic order, or give one to a crystal that really has none."], "structure": {"cell": {"a": 7.375, "b": 7.649, "c": 9.469, "beta": 111.85}, "sites": [["Ca", "2a", 0, 0, 0], ["Co", "2b", 0.5, 0, 0], ["Co", "4e", 0.3128, 0.1275, 0.4743], ["P", "4e", 0.0969, 0.0655, 0.7041], ["P", "4e", 0.3796, 0.7044, 0.1917], ["O", "4e", 0.1074, 0.5238, 0.804], ["O", "4e", 0.1194, 0.1925, 0.5893], ["O", "4e", 0.1743, 0.6219, 0.1759], ["O", "4e", 0.2236, 0.118, 0.8692], ["O", "4e", 0.3289, 0.6226, 0.6078], ["O", "4e", 0.4711, 0.5789, 0.1128], ["O", "4e", 0.4912, 0.713, 0.3629]], "relaxed_in": "r²SCAN+U (U = 2.3 eV on Co)", "starting_structure": "a calculated one from the Materials Project"}, "values": {"mean_charges_e": {"Ca": 1.71, "Co": 1.49, "P": 3.88, "O": -1.55}, "charges_of_unlike_sites_e": {"O1": -1.54, "O2": -1.55, "O3": -1.63, "O4": -1.55, "O5": -1.54, "O6": -1.52, "O7": -1.52}, "mean_basin_volumes_Å3": {"Ca": 12.7, "Co": 9.3, "P": 2.8, "O": 14.0}}, "ground_state": {"method": "r²SCAN+U", "program": "our DFT code", "energy_above_hull_meV_per_atom": 0, "magnetic_order": "antiferromagnetic"}, "run_times": {"this_property": ["Our DFT code, r²SCAN+U single point with Bader charges (44 atoms, 80 k-points, spin-polarised): 2.9 min on 16 vCPUs (AMD EPYC)."]}}